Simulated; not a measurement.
{"fragment": "Ni(dmap)2", "formula": "NiC10H24N2O2", "abbreviations": {"dmap": "1-dimethylamino-2-propoxide, C5H12NO"}, "face": "NiSi(010)", "about": "Part of a network of reactions for the thermal atomic layer deposition of NiSi on itself. The slab was cut from the crystal at rev-vdW-DF2's lattice (a = 5.156, b = 3.364, c = 5.600 Å), and is 6.7 Å thick, with its lowest 40% of atoms held and Ni and Si outermost. In rev-vdW-DF2 its surface energy is 16% above that of the lowest face that was tried, (111), at chemical potentials midway between those of the film's equilibria with its two neighbouring solids. In rev-vdW-DF2's tests of this slab with Cl, CO and an adatom, a finer k-mesh than the energies' moved an energy of adsorption by up to 0.01 eV (0.9%), a wider cell (where the site was the same) by 0.05 eV (3.9%), and more held layers by 0.03 eV (2.3%), where the percentages are of those energies' mean size. Large adsorbates in the wide cell also shift the top atoms sideways, by up to 0.5 Å, which those tests don't cover. ", "method": "Plane-wave PAW DFT. rev-vdW-DF2 made the structures and vibrations, from starts that learned potentials proposed, and r²SCAN+rVV10, optB88-vdW and RPBE are single points on those structures. optB88-vdW is close kin to rev-vdW-DF2, so their agreement shows little, and RPBE has no dispersion, so it binds large fragments too weakly. A star marks what is adsorbed. Each fragment is alone in its cell on a clean face, where a film that grows is crowded and rough. Energies are electronic, with no zero-point energy unless they say so. The slab is Ni60Si60, with its lowest 48 atoms held, in a cell of 1.73 nm² by 25 Å, with a dipole correction. Its k-mesh is 2×2 shifted for structures and 3×3 shifted for energies, which are extrapolated from a Gaussian smearing of 0.2 eV. Each energy had a search for lower electronic states. rev-vdW-DF2's also tested for a magnet, and the other methods have spin only where it found one. Free molecules and solids were relaxed in rev-vdW-DF2 too, in cells and meshes of their own, and each method has one cutoff for them and the slab. Atoms count as bonded within 1.22 times the sum of their covalent radii plus 0.1 Å, and hollows of different stacking aren't told apart. Wavenumbers are with the slab held still, so by the reduced mass the stretch of a bond to one of its atoms is too low, by up to about half where that atom is much the lighter.", "search": "The learned potential PET-MAD relaxed 112 starts, which were made by bringing the free molecule down onto the face, and as that could put its centre on the slab, 72 more that were docked. It then tried 96 changes to the lowest. Another learned potential relaxed 144 more starts. DFT relaxed 5 of the proposed structures.", "known_errors": ["Against 9 binding energies of H, O and small molecules on Ru, Rh and Ir, derived from measurements, the mean absolute error was 0.33 eV (29% of the mean size) in rev-vdW-DF2, 0.49 (43%) in r²SCAN+rVV10, 0.33 (29%) in optB88-vdW and 0.29 (25%) in RPBE. In rev-vdW-DF2, all of them were too strong. RPBE's error is mostly that of NH₃ and two alkanes, which it binds too weakly or not at all. In rev-vdW-DF2, 7 differences between them of over 0.2 eV (0.61 on average) were 25% off, and 100% had the right sign. So rev-vdW-DF2 missed our pass mark (0.2 eV and 25%, with differences under 50% off and 85% right in sign). Trends between faces are barely tested. No measured case had a halogen, a precursor or a large ligand, or was on Mo or a compound.", "In all 26 whole reactions that were checked against tabulated enthalpies (of metal halides, carbonyls and RuO₄), all four methods put the way from the gaseous precursor to the film too far uphill, by a mean 1.6 to 1.9 eV a molecule (47% to 57% of the mean size). Their spread doesn't show this error, and how it's shared among the steps is unknown.", "A random 75 early fragments were searched again, about three times as hard and from another seed. In rev-vdW-DF2 that found a state over 0.1 eV lower (3% of a mean formation energy) in 6 of them, by at most 0.8 eV. The larger ones among them had had about 50 to 65 starts on PET-MAD, where later ones have 112."], "adsorption_energy_eV": {"reaction": "Ni(dmap)2(g) → Ni(dmap)2*", "rev-vdW-DF2": -3.67, "r²SCAN+rVV10": -4.0, "optB88-vdW": -3.82, "RPBE": -1.58, "range": "2.42 eV, 74% of their mean size (0.33 eV without RPBE)", "signs": "agree"}, "formation_energy_eV": {"reaction": "Ni(solid) + 10 CH4(g) + 2 H2O(g) + 2 NH3(g) → Ni(dmap)2* + 13 H2(g)", "rev-vdW-DF2": 6.15, "r²SCAN+rVV10": 6.82, "optB88-vdW": 5.74, "RPBE": 11.0, "range": "5.26 eV, 71% of their mean size (1.08 eV without RPBE)", "signs": "agree"}, "desorption": {"about": "Whole, by detailed balance with an ideal gas, assuming that every collision sticks with no barrier, on 15 sites a nm². It may react sooner. The adsorbate's atoms vibrate harmonically on a rigid slab, with imaginary modes and those under 50 cm⁻¹ raised to that, which understates the entropy of what is loosely bound.", "°C": [200, 300, 400], "rev-vdW-DF2_zero_point_change_on_adsorbing_eV": -0.04, "free_energy_of_adsorption_at_10_Pa_eV": {"rev-vdW-DF2": [-2.31, -2.03, -1.76], "r²SCAN+rVV10": [-2.64, -2.37, -2.09], "optB88-vdW": [-2.46, -2.18, -1.9], "RPBE": [-0.22, 0.06, 0.33]}, "log10_rate_constant_per_s": {"rev-vdW-DF2": [-20.9, -14.2, -9.5], "r²SCAN+rVV10": [-24.5, -17.1, -12.0], "optB88-vdW": [-22.5, -15.5, -10.6], "RPBE": [1.4, 4.2, 6.1], "range": [25.9, 21.3, 18.1], "range_without_RPBE": [3.6, 2.9, 2.5]}}, "in_rev-vdW-DF2": {"bonded": "Ni to 1 Ni and 2 Si; O to 1 Si (×2)", "bonds_to_the_slab_Å": {"Ni1–Si(s)": [2.27, 2.75], "Ni1–Ni(s)": [2.71], "O8–Si(s)": [1.78], "O27–Si(s)": [1.77]}, "own_bonds_Å": {"C2–C6": 1.52, "Ni1–O8": 1.99, "C6–O8": 1.46, "C6–C9": 1.53, "C9–N12": 1.46, "N12–C13": 1.46, "N12–C17": 1.46, "C21–C25": 1.52, "Ni1–O27": 2.0, "C25–O27": 1.46, "C25–C28": 1.52, "Ni1–N31": 2.28, "C28–N31": 1.47, "N31–C32": 1.47, "N31–C36": 1.47}, "bader_charge_e": -1.06, "bader_charges_e": {"Ni1": 0.43, "C2": 0.01, "C6": 0.43, "O8": -1.27, "C9": 0.35, "N12": -0.96, "C13": 0.33, "C17": 0.31, "C21": 0.02, "C25": 0.43, "O27": -1.27, "C28": 0.3, "N31": -0.95, "C32": 0.29, "C36": 0.32}, "work_function_eV": {"clean": 5.02, "with_it": 3.59}, "d_band_centre_of_the_bonded_atoms_when_clean_eV": -1.77, "largest_move_of_a_slab_atom_Å": 0.26, "wavenumbers_cm-1": "45 51 58 65 71 94 106 117 126 134 147 155 171 181 187 193 213 224 239 243 254 256 264 274 300 319 332 357 370 418 419 450 454 458 471 505 510 595 616 797 825 833 836 888 908 908 919 1008 1015 1018 1024 1026 1035 1069 1071 1078 1082 1110 1113 1139 1147 1181 1185 1239 1246 1256 1261 1279 1295 1306 1320 1349 1356 1363 1364 1383 1387 1404 1408 1415 1415 1420 1422 1423 1425 1427 1430 1435 1439 1444 1445 1453 1460 2742 2795 2827 2836 2853 2859 2882 2894 2917 2931 2934 2936 2965 2972 2979 2998 2998 3001 3003 3010 3010 3014 3025 3092", "poses_and_their_eV_above_it_on_the_structures_mesh": [["Ni to 1 Ni and 2 Si; O to 1 Si (×2)", 0.0], ["Ni to 2 Si; O to 1 Si (×2)", 0.09]], "structure_Å": "Ni1 0.00 0.00 1.58; C2 3.14 2.77 2.74; H3 2.43 3.28 3.41; H4 4.14 2.79 3.19; H5 3.18 3.35 1.80; C6 2.69 1.34 2.48; H7 3.41 0.82 1.81; O8 1.41 1.39 1.78; C9 2.63 0.61 3.83; H10 3.69 0.62 4.21; H11 2.06 1.22 4.53; N12 2.10 -0.74 3.85; C13 1.85 -1.16 5.23; H14 2.79 -1.19 5.83; H15 1.42 -2.17 5.23; H16 1.15 -0.47 5.72; C17 3.00 -1.70 3.22; H18 3.21 -1.41 2.17; H19 2.55 -2.70 3.20; H20 3.98 -1.75 3.75; C21 -1.72 -3.15 3.29; H22 -2.17 -3.33 4.28; H23 -0.64 -3.32 3.35; H24 -2.15 -3.88 2.59; C25 -2.01 -1.73 2.84; H26 -3.09 -1.59 2.68; O27 -1.34 -1.48 1.56; C28 -1.46 -0.71 3.83; H29 -0.43 -0.99 4.09; H30 -2.09 -0.72 4.75; N31 -1.42 0.64 3.24; C32 -2.78 1.12 2.97; H33 -2.74 2.16 2.63; H34 -3.40 1.05 3.88; H35 -3.26 0.53 2.17; C36 -0.78 1.59 4.16; H37 -1.41 1.75 5.06; H38 0.19 1.20 4.48; H39 -0.63 2.55 3.65; Si(s) 1.15 2.06 0.16; Si(s) 1.10 -1.26 0.04; Ni(s) -1.08 1.85 -0.08; Si(s) -2.23 -1.57 0.04"}, "doubts": ["Some of these results are doubtful; see the notes after them."], "notes_on_the_results": {"doubts": ["In DFT 3 of its 5 starts didn't stay whole, and the lowest of those became Ni(dmap)* + dmap*, so this minimum may be a high and short-lived one, whose energy is no guide to how strongly the face binds it."]}, "run_times": ["a search for a fragment's poses with the learned potential PET-MAD (159 atoms): 2,735 s on 16 vCPUs (Intel Xeon).", "relaxations with a learned potential, and not DFT (159 atoms): 47 s on one shared H100.", "rev-vdW-DF2 relaxation of a slab, 6 runs (120 to 159 atoms): 128 to 5,792 s each on 16 vCPUs (AMD EPYC, Intel Xeon).", "rev-vdW-DF2 single point on a slab, with a search for lower electronic states, 2 runs (120 atoms): 95 to 746 s each on 16 vCPUs (Intel Xeon).", "r²SCAN+rVV10 single point on a slab, with a search for lower electronic states, 2 runs (120 to 159 atoms): 435 to 472 s each on 16 vCPUs (AMD EPYC, Intel Xeon).", "optB88-vdW single point on a slab, with a search for lower electronic states, 2 runs (120 to 159 atoms): 124 to 135 s each on 16 vCPUs (AMD EPYC, Intel Xeon).", "RPBE single point on a slab, with a search for lower electronic states, 2 runs (120 to 159 atoms): 119 s each on 16 vCPUs (AMD EPYC, Intel Xeon).", "a run of the DFT code that needed more memory, 2 runs (159 atoms): 604 to 915 s each on 16 vCPUs (AMD EPYC).", "rev-vdW-DF2 single point on a slab, with a search for lower electronic states, 2 runs (159 atoms): 599 to 635 s each on 32 vCPUs (Intel Xeon).", "rev-vdW-DF2 force constants of an adsorbate by finite differences in the DFT code, 7 runs (159 atoms): 1,315 to 2,802 s each on 16 vCPUs (AMD EPYC, Intel Xeon)."]}